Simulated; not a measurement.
{"formula": "Li2SnSe3", "space_group": "Cc", "property": "Seebeck coefficient against doping and temperature", "of": {"carriers": "electrons"}, "method": {"name": "Boltzmann equation at a constant relaxation time, on r²SCAN's bands with spin–orbit coupling and without rVV10", "program": "The DFT code and BoltzTraP2 26.3.1", "known_error": "In our only tests with gaps over 1 eV in r²SCAN, on three oxides and TiCoSb, whose gaps reach 2.2 eV, it fell short of all 14 measured coefficients, typically by a third."}, "notes": ["BoltzTraP2 interpolated the bands from 162 k-points that symmetry leaves distinct, and misses further points near the edges by about 1 meV.", "Each mass is that of one parabolic band with as many electrons and the same conductivity or Seebeck coefficient.", "The values without an axis are for grains of all orientations side by side. In so low a symmetry the axes are the conductivity's principal ones, which are found anew at each doping and temperature.", "While one sign of carrier conducts, the coefficient depends on how the relaxation time changes with energy, and not on its length. The second set of values has scattering in proportion to the density of states, which in doped crystals missed measurements by more, nearly always falling short, and sometimes had the wrong sign.", "Doping only moves the Fermi level in the static crystal's bands, which is crude at 10²¹ per cm³. Phonon drag and polarons are left out, and whether the crystal can be so doped or so heated isn't calculated.", "The remaining notes are on the crystal's structure and ground state.", "The gap in r²SCAN+rVV10 is typically 20 to 30% too narrow, by our tests."], "caution": "Some of these results are doubtful; see the notes after them.", "structure": {"cell": {"a": 12.522, "b": 7.21, "c": 7.826, "beta": 120.98}, "sites": [["Li", "4a", 0, 0.0658, 0], ["Li", "4a", 0.1739, 0.4123, 0.5264], ["Sn", "4a", 0.3172, 0.0852, -0.0068], ["Se", "4a", 0.1235, 0.0972, 0.3746], ["Se", "4a", 0.2921, 0.4174, 0.897], ["Se", "4a", 0.4575, 0.0797, 0.3828]], "relaxed_in": "r²SCAN+rVV10", "starting_structure": "a measured one from the Crystallography Open Database"}, "values": {"net_doping_per_cm3": [1e+18, 1e+19, 1e+20, 1e+21], "seebeck_coefficient_microvolt_per_K": {"300 K": [-372, -187, -71, -48], "600 K": [-494, -303, -156, -78], "900 K": [-592, -397, -225, -101]}, "seebeck_coefficient_with_scattering_by_density_of_states_microvolt_per_K": {"300 K": [-310, -130, -7, -16], "600 K": [-405, -212, -47, -3], "900 K": [-477, -281, -101, -9]}, "seebeck_coefficient_by_axis_microvolt_per_K": {"best conducting": {"300 K": [-378, -194, -82, -51], "600 K": [-512, -321, -174, -83], "900 K": [-612, -417, -242, -104]}, "second": {"300 K": [-368, -182, -61, -11], "600 K": [-477, -284, -128, -37], "900 K": [-559, -364, -187, -69]}, "third": {"300 K": [-359, -172, -38, -75], "600 K": [-460, -267, -115, -97], "900 K": [-557, -363, -197, -121]}}, "conductivity_over_relaxation_time_1e18_per_ohm_m_s": {"300 K": [0.072, 0.69, 5.3, 25], "600 K": [0.056, 0.55, 4.4, 24], "900 K": [0.041, 0.4, 3.5, 22]}, "conductivity_over_relaxation_time_by_axis_1e18_per_ohm_m_s": {"best conducting": {"300 K": [0.11, 1.1, 9.6, 58], "600 K": [0.097, 0.96, 8.3, 54], "900 K": [0.077, 0.76, 6.9, 49]}, "second": {"300 K": [0.061, 0.58, 4.1, 11], "600 K": [0.045, 0.43, 3.1, 10], "900 K": [0.029, 0.28, 2.3, 9.3]}, "third": {"300 K": [0.041, 0.38, 2.1, 6.8], "600 K": [0.027, 0.25, 1.6, 6.8], "900 K": [0.016, 0.16, 1.2, 6.6]}}, "undoped_seebeck_coefficient_microvolt_per_K": {"900 K": -459}, "undoped_seebeck_coefficient_with_scattering_by_density_of_states_microvolt_per_K": {"900 K": -821}, "undoped_seebeck_coefficient_by_axis_microvolt_per_K": {"best conducting": {"900 K": -463}, "second": {"900 K": -482}, "third": {"900 K": -399}}, "undoped_conductivity_over_relaxation_time_1e18_per_ohm_m_s": {"900 K": 0.00019}, "undoped_conductivity_over_relaxation_time_by_axis_1e18_per_ohm_m_s": {"best conducting": {"900 K": 0.00036}, "second": {"900 K": 0.00013}, "third": {"900 K": 7.7e-05}}, "undoped_carriers_of_each_sign_per_cm3": {"900 K": 3300000000000000.0}, "fermi_level_above_the_conduction_band_bottom_eV": {"300 K": [-0.05, 0.03, 0.16, 0.34], "600 K": [-0.16, -0.04, 0.12, 0.33], "900 K": [-0.32, -0.14, 0.06, 0.31]}, "conductivity_mass_in_electron_masses": {"300 K": [0.39, 0.41, 0.53, 1.1], "600 K": [0.5, 0.52, 0.64, 1.2], "900 K": [0.69, 0.71, 0.81, 1.3]}, "seebeck_mass_in_electron_masses": {"300 K": [0.39, 0.4, 0.52, 1.6], "600 K": [0.5, 0.52, 0.69, 1.4], "900 K": [0.72, 0.73, 0.85, 1.2]}, "highest_power_factor_over_relaxation_time_1e10_W_per_m_K2_s": {"300 K": 6.6, "600 K": 16, "900 K": 25}, "doping_at_that_power_factor_per_cm3": {"300 K": 7e+20, "600 K": 6e+20, "900 K": 5e+20}, "seebeck_coefficient_at_that_power_factor_microvolt_per_K": {"300 K": -59, "600 K": -98, "900 K": -134}, "with_a_coefficient_of_at_least_100_microvolt_per_K": {"highest_power_factor_over_relaxation_time_1e10_W_per_m_K2_s": {"300 K": 2.6, "600 K": 16}, "doping_at_that_power_factor_per_cm3": {"300 K": 3e+19, "600 K": 6e+20}, "seebeck_coefficient_at_that_power_factor_microvolt_per_K": {"300 K": -122, "600 K": -101}}, "gap_of_these_bands_eV": 1.64}, "ground_state": {"method": "r²SCAN+rVV10", "program": "dft", "energy_above_hull_meV_per_atom": 0, "magnetic_order": "none"}, "notes_on_the_results": {"notes": ["The bands have a gap of 1.64 eV, against a gap of 1.71 eV without spin–orbit coupling.", "Within 0.3 eV of their bottom, the conduction bands have minima at Γ (one valley).", "The undoped values hang on the gap, and the coefficient above all on the assumption that electrons and holes have the same relaxation time. At 900 K they hold only for a perfect crystal, since a real one's defects can outnumber so few carriers. At 900 K the coefficient can be tens of μV/K off, since the sums count no state over 18 kT from the Fermi level. At 300 and 600 K the gap is too wide for the sums to give them.", "The highest power factor is sought among the dopings of 10¹⁷ to 10²¹ per cm³ that give the coefficient the carriers' own sign, and leave the Fermi level within 0.5 eV of the gap. At 300 and 600 K its coefficient is under 100 μV/K in size, so the carriers' own conduction of heat would leave a poor thermoelectric."]}, "run_times": {"this_property": ["r²SCAN single point, 2 runs (12 atoms): 12 s (36 k-points) and 18 s (5×5×5 k-mesh) on 4 vCPUs (AMD EPYC 9R45).", "r²SCAN single point with band energies, 2 runs (12 atoms, 36 k-points): 23 s (bands at 5 k-points) and 43 s (bands at 75 k-points) on 4 vCPUs (Intel Xeon).", "r²SCAN+SOC single point with band energies, 3 runs (12 atoms, 36 k-points): from 20 s (bands at 39 k-points) to 43 s (bands at 106 k-points) on 16 vCPUs (AMD EPYC), summing to 88 s.", "BoltzTraP2, band interpolation and Boltzmann transport (12 atoms, 18 bands, 162 irreducible k-points): 6 s on 4 vCPUs (Intel Xeon).", "BoltzTraP2, band interpolation and search for valleys (12 atoms, 18 bands, 162 irreducible k-points): 2 s on 4 vCPUs (Intel Xeon).", "Together these used 30 vCPU-minutes."]}}